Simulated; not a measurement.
{"formula": "CsLaTa2O7", "space_group": "P4/mmm", "property": "electric field gradients and quadrupole couplings", "method": {"name": "r²SCAN", "program": "dft", "known_error": "In our tests on 74 crystals, 83 quadrupole couplings of various elements lay typically 10% from the measured ones, and within 25% four times in five, though small ones can be far off."}, "notes": ["The gradients are for atoms at rest. Vzz is the tensor's principal value of largest size. A coupling is the size of eQVzz/h, for the isotope's tabulated quadrupole moment Q (Stone, IAEA, INDC(NDS)-0833, 2021). A site's number counts its element's sites in the structure's order.", "Spin–orbit coupling is left out, which can move the gradients at and beside Ta. In our tests it moved some heavy elements' by next to nothing, and Bi's in Bi₂Se₃ by over half.", "The remaining notes are on the crystal's structure and ground state.", "The gap in r²SCAN is typically 20 to 30% too narrow, by our tests."], "values": {"sites": {"Cs": {"Vzz_1e21_V_per_m2": 2.17, "asymmetry": 0.0, "isotope": "133Cs", "quadrupole_coupling_size_MHz": 0.18, "highest_NQR_line_MHz": 0.039}, "La": {"Vzz_1e21_V_per_m2": 3.33, "asymmetry": 0.0, "Vzz_axis": "along c", "isotope": "139La", "quadrupole_coupling_size_MHz": 16.6, "highest_NQR_line_MHz": 3.56}, "Ta": {"Vzz_1e21_V_per_m2": -13.2, "asymmetry": 0.0, "isotope": "181Ta", "quadrupole_coupling_size_MHz": 1013, "highest_NQR_line_MHz": 217}, "O1": {"Vzz_1e21_V_per_m2": 0.28, "asymmetry": 0.0, "isotope": "17O", "quadrupole_coupling_size_MHz": 0.175, "highest_NQR_line_MHz": 0.052}, "O2": {"Vzz_1e21_V_per_m2": -4.58, "asymmetry": 0.0, "isotope": "17O", "quadrupole_coupling_size_MHz": 2.84, "highest_NQR_line_MHz": 0.851}, "O3": {"Vzz_1e21_V_per_m2": -2.71, "asymmetry": 0.76, "isotope": "17O", "quadrupole_coupling_size_MHz": 1.68, "highest_NQR_line_MHz": 0.462}}}, "structure": {"cell": {"a": 3.895, "c": 11.415}, "sites": [["Cs", "1a", 0, 0, 0], ["La", "1b", 0, 0, 0.5], ["Ta", "2h", 0.5, 0.5, 0.3013], ["O", "1d", 0.5, 0.5, 0.5], ["O", "2h", 0.5, 0.5, 0.1452], ["O", "4i", 0, 0.5, 0.3381]], "relaxed_in": "r²SCAN", "starting_structure": "a calculated one, made by putting other elements into a structure from the Materials Project or the Crystallography Open Database and relaxing it with the learned potential PET-OMat"}, "ground_state": {"method": "r²SCAN", "program": "dft", "energy_above_hull_meV_per_atom": 3, "magnetic_order": "none"}, "run_times": {"this_property": ["r²SCAN single point with electric field gradients (11 atoms, 256 k-points): 18 s on 4 vCPUs (Intel Xeon)."]}}